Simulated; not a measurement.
{"formula": "SbSe2", "space_group": "C2/m", "property": "lattice thermal conductivity", "of": {"temperature_K": 600}, "method": {"name": "the phonons' Boltzmann equation by relaxation times, with three-phonon and isotope scattering, and wave-like tunnelling between branches, on forces from r²SCAN+rVV10", "program": "The DFT code and phono3py 4.13, with our own scripts for the force constants", "known_error": "In our tests near 300 K, some in PBEsol, crystals that were too anharmonic for this method or had imaginary modes came out at 0.3 to 4 times the measured value."}, "notes": ["An element's sites are numbered in the order in which the structure lists them.", "Wavevectors q are in the reciprocal axes of the conventional cell.", "The values leave out spin–orbit coupling.", "The remaining notes are on the crystal's structure and ground state.", "Without spin–orbit coupling, a narrow gap in r²SCAN+rVV10 of a compound of Sb, Te, Hg or Tl can be too wide as well as too narrow."], "caution": "Some of these results are doubtful; see the notes after them.", "structure": {"cell": {"a": 16.319, "b": 4.06, "c": 12.188, "beta": 125.35}, "sites": [["Sb", "4i", 0.1191, 0, 0.4163], ["Sb", "4i", 0.1879, 0, 0.076], ["Se", "4i", 0.1635, 0, 0.8455], ["Se", "4i", 0.2913, 0, 0.6509], ["Se", "4i", 0.4119, 0, 0.4441], ["Se", "4i", 0.4672, 0, 0.0652]], "relaxed_in": "r²SCAN+rVV10", "starting_structure": "a calculated one from the Alexandria database"}, "values": {"conductivity_W_per_m_K": null}, "ground_state": {"method": "r²SCAN+rVV10", "program": "dft", "energy_above_hull_meV_per_atom": 0, "magnetic_order": "none"}, "notes_on_the_results": {"notes": ["The conductivity isn't settled, since the fitted force constants give imaginary phonons, among them one of 13i cm⁻¹ at q = (1, 0, 1/2) (in the Brillouin zone of C2/m), moving the atoms mostly along b, with 70% of its kinetic energy on Sb (69% on Sb1) and 30% on Se (18% on Se3 and 12% on Se2), so the crystal may be unstable at 0 K in this method, though the error from the fit or the k-points can be as large in a soft mode.", "With the imaginary modes simply left out, phono3py gives 0.86 W/(m K) at 600 K, as a mean over directions, with principal values from 0.27 to 1.6. That is by relaxation times and tunnelling, and without four-phonon scattering. It may be far off, and counts as no value. In our test in DFT, five real crystals with modes of up to 110i cm⁻¹ came out at 0.3 to 1.9 times their measured conductivities.", "A separate calculation of its harmonic spectrum, by frozen waves, found no imaginary mode at its own wavevectors.", "The remaining notes are on the crystal's structure and ground state.", "Learned potentials relaxed some other structures of this formula and put them higher, and DFT didn't calculate them, so one may still be lower."]}, "run_times": {"this_property": ["Drawing of randomly displaced supercells: 2 s on 4 vCPUs (AMD EPYC).", "r²SCAN+rVV10 single point, 71 runs: from 16 s (48 atoms, 4 k-points) to 3.9 min (60 atoms, 18 k-points) on 4 vCPUs, summing to 60 min.", "r²SCAN+rVV10 single point, 7 runs (60 atoms): from 3 s to 3 s (both of those: 2×2×2 k-mesh) on one H100 GPU, summing to 22 s.", "r²SCAN+rVV10 single point, 44 runs: from 7 s (36 atoms, 2×2×2 k-mesh) to 36 s (60 atoms, 2×2×2 k-mesh) on 16 vCPUs, summing to 12 min.", "r²SCAN DFPT permittivity and Born charges with their ground state (12 atoms, 81 k-points, 375-point k-mesh for the density and further k-points of its own for the field's response): 11 s on one H100 GPU.", "phono3py, harmonic phonons, after a fit of force constants to given forces (12 atoms, 850 q-points): 67 s on 16 vCPUs (Intel Xeon).", "phono3py, phonon Boltzmann transport by relaxation times with three-phonon scattering, after a fit of force constants to given forces (12 atoms, 850 q-points): 5.5 min on 16 vCPUs (Intel Xeon).", "Together these used 9.1 vCPU-hours and 33 s of an H100."]}}